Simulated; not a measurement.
{"material": "amorphous As₄₃Sb₁₉Se₃₈", "family": "selector and phase-change alloys", "design": {"base": "As", "second": "Se", "second_percent": 38, "third": "Sb", "third_percent": 19, "fourth": null, "fourth_percent": 0}, "nominal_atomic_percent": {"As": 43.0, "Sb": 19.0, "Se": 38.0}, "method": "One cell of this glass, which learned potentials quenched from the melt and DFT then relaxed. One cell's values scatter about the glass's. The melts were cooled under a load, which was chosen to bring six trial glasses near their measured densities. So fast a quench leaves more disorder than a real glass has, and the composition may really crystallise or unmix. VASP then calculated the cells in r²SCAN+rVV10 at one k-point, without spin. A cell counts as relaxed if no force is over 0.15 eV/Å. A learned potential proposes how the ions follow a strain or a field, and directions in which it slides are pinned. That can leave one cell's modulus a fifth too high. The moduli are Voigt's averages, an upper bound. Neighbours are counted within 0.4 Å of the sum of their covalent radii but not across four-membered rings, and their means are over the atoms. The mean bond length averages each kind of bond's median. The formation energy is from the elements' crystals and molecules, whose runs had their own cutoff and k-meshes, with no correction. The electrons' responses are plain r²SCAN's. The spectrum is of independent electrons on a finer mesh, with the empty bands raised by HSE06's shift. Tauc's line is fitted where α is 100,000 to 400,000 per cm. The index is at 1550 nm, from that spectrum alone. The index leaves out the defects' absorption, below the Tauc gap or under 0.25 eV in r²SCAN. A nearly gapless cell's index can be a fifth from the others'.", "check_against_measurements": {"summary": "Against measurements on chalcogenide films and glasses, this method's mean error, and its root-mean-square error in a change, were: density 3% low and 4% (32 cases, and 1 with no value); Young's modulus 14% low and 20% (32 cases); index 7% high and 11% (18 cases); dielectric constant κ 4% high and 24% (8 cases, and 2 with no value); Tauc gap 22% low and 29% (27 cases). Over amorphous materials of all sorts, they were 1% high and 2% for 50 bond lengths, and 1% high and 13% for 53 coordination numbers. Between like materials the Tauc gap did no better than predicting no change. There were too few cases to judge dielectric constant κ. No formation energy or thermal conductivity was compared.", "properties": {"density": {"bar": "met", "least_change_taken_as_resolved": "10%"}, "Young's modulus": {"bar": "missed, with an error in a change of 20%, against a bar of 13% and 44% for predicting no change", "least_change_taken_as_resolved": "22%"}, "refractive index": {"bar": "missed, with an error in a change of 11%, against a bar of 3.5% and 22% for predicting no change", "least_change_taken_as_resolved": "13%"}, "mean bond length": {"bar": "missed, with an error in a change of 2.7% among films, against a bar of 2% and 22% for predicting no change", "least_change_taken_as_resolved": "4%"}, "mean coordination number": {"bar": "missed, with an error in a change of 13% (15% among films), against a bar of 10% and 69% for predicting no change", "least_change_taken_as_resolved": "17%"}}, "failed": {"Tauc gap, between like materials": "an error in a change of 29%, against a bar of 9% and 24% for predicting no change"}}, "atoms_in_the_cell": {"As": 43, "Sb": 19, "Se": 38}, "density_g_per_cm3": 4.959, "youngs_modulus_gpa": 22.262, "mean_coordination": 2.68, "mean_bond_length_angstrom": 2.552, "formation_energy_ev_per_atom": -0.027, "bulk_modulus_gpa": 18.882, "shear_modulus_gpa": 8.539, "failures": [], "structure_from_the_learned_potential": {"cubic_cell_side_angstrom": 14.199, "positions_angstrom": {"As": [[10.063, 1.885, 1.638], [9.925, 3.947, 0.241], [3.886, 1.429, 5.554], [3.806, 5.516, 1.567], [2.599, 14.013, 0.218], [1.026, 5.865, 7.864], [13.235, 12.093, 7.592], [4.49, 2.839, 3.562], [13.26, 0.008, 0.596], [2.797, 7.38, 6.961], [8.235, 13.319, 10.35], [4.797, 8.351, 0.071], [11.059, 12.529, 8.81], [2.313, 0.029, 2.629], [7.079, 0.578, 5.169], [0.547, 10.942, 12.645], [1.344, 7.54, 4.936], [2.401, 13.329, 11.192], [12.454, 1.663, 2.287], [2.783, 4.621, 3.664], [2.993, 5.742, 10.562], [13.903, 7.712, 8.838], [0.859, 1.431, 13.834], [1.484, 9.289, 7.933], [2.368, 9.298, 12.951], [3.449, 9.266, 10.69], [13.584, 4.116, 9.791], [11.348, 6.928, 10.693], [4.823, 7.277, 11.306], [5.14, 10.849, 11.685], [0.485, 7.511, 11.176], [10.698, 10.229, 9.616], [13.184, 5.58, 11.753], [10.464, 7.868, 0.147], [6.434, 7.2, 3.171], [4.182, 10.722, 13.959], [0.537, 0.791, 11.455], [3.173, 7.892, 1.882], [6.004, 2.355, 6.507], [9.442, 1.254, 5.334], [12.955, 8.025, 0.09], [13.051, 9.195, 12.085], [0.141, 13.035, 2.6]], "Sb": [[4.502, 4.824, 8.52], [4.072, 13.805, 9.056], [3.564, 3.819, 12.35], [8.803, 11.013, 1.353], [6.027, 13.705, 2.176], [5.833, 13.565, 11.419], [13.475, 3.942, 1.244], [5.429, 11.6, 5.903], [11.505, 1.459, 8.096], [7.352, 3.174, 0.436], [0.353, 1.268, 5.818], [8.071, 8.744, 4.673], [7.449, 4.103, 11.07], [9.991, 5.941, 2.027], [9.835, 13.33, 12.515], [12.564, 10.396, 1.345], [9.053, 7.557, 8.064], [10.443, 11.38, 4.641], [8.027, 10.819, 9.469]], "Se": [[10.932, 9.258, 7.407], [5.478, 2.838, 9.983], [6.116, 6.72, 9.297], [0.24, 14.142, 8.117], [7.793, 1.865, 12.425], [0.925, 11.634, 10.366], [11.686, 9.309, 3.552], [6.128, 5.076, 13.188], [9.619, 6.725, 12.382], [10.377, 5.515, 9.005], [6.381, 9.246, 6.57], [6.98, 8.275, 1.086], [12.423, 12.913, 5.481], [9.255, 2.98, 3.639], [2.162, 5.339, 14.036], [13.91, 5.998, 5.836], [7.05, 11.488, 3.547], [3.851, 12.404, 2.88], [12.359, 5.562, 2.96], [1.461, 2.829, 10.551], [0.584, 9.69, 5.722], [4.59, 1.086, 0.193], [1.015, 3.138, 3.011], [10.179, 10.884, 13.16], [12.728, 2.996, 6.409], [2.3, 2.783, 6.722], [4.114, 11.356, 8.281], [9.239, 2.585, 7.341], [0.887, 10.819, 1.928], [7.179, 9.621, 11.663], [11.791, 2.71, 10.419], [4.461, 8.4, 3.806], [11.903, 13.294, 10.907], [7.121, 12.533, 0.073], [7.103, 13.291, 7.05], [6.002, 4.166, 4.902], [10.339, 12.892, 2.517], [8.792, 6.427, 5.793]]}}, "structure_relaxed_by_dft": {"cubic_cell_side_angstrom": 14.192, "positions_angstrom": {"As": [[10.01, 1.946, 1.779], [9.951, 4.002, 0.319], [3.918, 1.33, 5.447], [3.81, 5.426, 1.547], [2.651, 14.026, 0.251], [1.038, 5.836, 7.886], [13.167, 12.045, 7.605], [4.493, 2.815, 3.495], [13.29, 0.024, 0.574], [2.809, 7.411, 7.012], [8.196, 13.331, 10.285], [4.799, 8.273, 0.002], [10.94, 12.537, 8.723], [2.34, 0.126, 2.659], [7.152, 0.572, 5.126], [0.57, 10.95, 12.654], [1.38, 7.565, 4.956], [2.418, 13.375, 11.197], [12.447, 1.641, 2.289], [2.767, 4.567, 3.686], [2.983, 5.792, 10.546], [13.812, 7.642, 8.828], [0.91, 1.49, 13.857], [1.401, 9.267, 7.989], [2.367, 9.255, 12.91], [3.437, 9.302, 10.641], [13.518, 4.193, 9.858], [11.3, 6.936, 10.755], [4.866, 7.301, 11.246], [5.135, 10.853, 11.688], [0.448, 7.545, 11.166], [10.621, 10.235, 9.561], [13.158, 5.648, 11.837], [10.413, 7.937, 0.153], [6.363, 7.144, 3.126], [4.178, 10.654, 13.974], [0.529, 0.826, 11.493], [3.156, 7.81, 1.822], [5.994, 2.312, 6.428], [9.501, 1.249, 5.465], [12.932, 8.024, 0.073], [13.017, 9.238, 12.068], [0.173, 13.06, 2.578]], "Sb": [[4.393, 4.847, 8.453], [4.051, 13.834, 9.041], [3.518, 3.815, 12.289], [8.849, 10.973, 1.365], [6.121, 13.679, 2.16], [5.821, 13.545, 11.433], [13.387, 3.945, 1.206], [5.401, 11.562, 5.839], [11.544, 1.474, 8.217], [7.364, 3.183, 0.351], [0.305, 1.249, 5.829], [8.019, 8.619, 4.701], [7.409, 4.162, 10.964], [9.992, 6.035, 2.069], [9.804, 13.354, 12.463], [12.606, 10.422, 1.346], [9.079, 7.497, 8.126], [10.454, 11.371, 4.652], [7.955, 10.818, 9.423]], "Se": [[10.899, 9.225, 7.362], [5.489, 2.844, 9.841], [6.125, 6.669, 9.203], [0.281, 14.046, 8.078], [7.895, 1.922, 12.32], [0.993, 11.627, 10.361], [11.693, 9.301, 3.515], [6.107, 5.079, 13.125], [9.569, 6.679, 12.445], [10.43, 5.447, 9.059], [6.322, 9.21, 6.56], [6.99, 8.234, 1.033], [12.502, 12.838, 5.43], [9.444, 3.052, 3.832], [2.133, 5.304, 14.023], [13.96, 5.973, 5.825], [7.069, 11.458, 3.578], [3.907, 12.492, 2.908], [12.359, 5.563, 2.976], [1.443, 2.838, 10.517], [0.598, 9.719, 5.756], [4.641, 1.119, 0.153], [0.956, 3.145, 2.975], [10.171, 10.905, 13.155], [12.789, 3.046, 6.593], [2.334, 2.652, 6.707], [4.037, 11.391, 8.258], [9.252, 2.566, 7.465], [0.962, 10.856, 1.929], [7.186, 9.638, 11.651], [11.846, 2.69, 10.575], [4.446, 8.423, 3.737], [11.857, 13.284, 10.806], [7.112, 12.421, 0.065], [7.0, 13.314, 7.038], [6.006, 4.172, 4.85], [10.347, 12.908, 2.547], [8.653, 6.324, 5.893]]}}, "run_times": ["melt and quench on a learned NEP in LAMMPS, and an anneal on PET-MAD-S 1.6, 6 runs (100 atoms): 764 to 1,491 s each on 4 vCPUs (AMD EPYC, Intel Xeon).", "r²SCAN+rVV10 relaxation in VASP, 6 runs (100 atoms): 454 to 1,659 s each on 16 vCPUs (AMD EPYC).", "r²SCAN response to a field in VASP, 4 runs (100 atoms): 1,320 to 5,864 s each on 16 vCPUs (AMD EPYC, Intel Xeon).", "r²SCAN+rVV10 force constants in VASP, 3 runs (100 atoms): 571 to 677 s each on 16 vCPUs (AMD EPYC).", "r²SCAN+rVV10 elastic constants in VASP, with no result, 2 runs: 1,078 to 1,294 s each on 16 vCPUs (AMD EPYC).", "HSE06 levels in VASP, 4 runs (100 atoms): 181 to 273 s each on 16 vCPUs (AMD EPYC).", "r²SCAN optical spectrum in VASP, 4 runs (100 atoms): 399 to 510 s each on 16 vCPUs (AMD EPYC, Intel Xeon).", "r²SCAN+rVV10 elastic constants in VASP, 4 runs (100 atoms): 836 to 1,468 s each on 16 vCPUs (AMD EPYC, Intel Xeon)."]}